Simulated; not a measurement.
{"material": "Cd(0001) on NiSi₂(110) (fluorite structure)", "family": "metal films on silicides and a germanide", "design": {"metal": "Cd(0001)", "substrate": "NiSi2(110)"}, "interface": "Cd(0001) on NiSi₂(110) (fluorite structure)", "metal_structure": "hcp", "model": "A clean film on a clean face, at 0 K. It is strained to a common cell with at least six of its atoms to a layer, and never to a smaller one or a multiple of that, even where the two lattices match, so it usually meets the face at many different sites. The work of adhesion is the work to part them, or twice the metal's surface energy if that is less. The contact angle follows from it by the Young–Dupré equation.", "method": "r²SCAN+rVV10 with PAW at 450 eV, in the DFT code. The learned potential PET-MAD searched for the face's reconstruction and the film's placing, and DFT relaxed the lowest that it found, with the ceramic's lower half held and the film's outer layers rigid. There is no dipole correction. Each material's crystal and surface energy, and an insulator's band edges, were calculated once beforehand, and aren't among this design's timed runs.", "check_against_measurements": {"summary": "No measurement of wetting was found for these crystals, so the values are unchecked. On insulating oxides and halides, the same method's changes were 0.73 J/m² off, against 0.84 for predicting none.", "properties": {}}, "work_of_adhesion_J_per_m2": 0.92, "work_to_part_J_per_m2": 1.17, "work_to_part_before_sides_relax_J_per_m2": 1.5, "work_to_part_by_PET_MAD_J_per_m2": 0.84, "given_back_as_sides_relax_J_per_m2": {"film": 0.29, "ceramic": 0.04}, "contact_angle_degrees": 0, "metal_surface_energy_J_per_m2": 0.46, "ceramic_surface_energy_mean_of_both_faces_J_per_m2": 1.48, "first_layer_above_highest_ceramic_atom_angstrom": 2.68, "first_layer_to_nearest_ceramic_atom": {"Cd–Ni": {"least_angstrom": 2.69, "mean_angstrom": 3.33, "film_atoms": 11, "film_atoms_near_the_least": 6, "near_means_within_angstrom": 0.35}, "Cd–Si": {"least_angstrom": 2.8, "mean_angstrom": 3.05, "film_atoms": 11, "film_atoms_near_the_least": 9, "near_means_within_angstrom": 0.35}}, "in_the_top_angstrom_of_a_cell_of_the_bare_face": "2 Si and 1 Ni", "area_angstrom2": 81.8, "film_principal_strains": [0.0189, -0.0445], "angle_as_laid_between_film_shortest_in_plane_bond_and_face_shortest_repeat_degrees": 19.5, "k_mesh": [4, 3, 1], "crystals": ["NiSi₂ is indexed in Fm-3m, with a = 5.376 Å, as DFT relaxed it. It started from the Crystallography Open Database's entry 1537763, which PET-MAD relaxed first."], "structure_relaxed_by_PET_MAD": {"cell_angstrom": [[7.603, 0.0, 0.0], [0.0, 10.752, 0.0], [0.0, 0.0, 30.27]], "elements": ["Ni", "Ni", "Ni", "Ni", "Si", "Si", "Si", "Si", "Si", "Si", "Si", "Si", "Ni", "Ni", "Ni", "Ni", "Si", "Si", "Si", "Si", "Si", "Si", "Si", "Si", "Ni", "Ni", "Ni", "Ni", "Si", "Si", "Si", "Si", "Si", "Si", "Si", "Si", "Ni", "Ni", "Ni", "Ni", "Si", "Si", "Si", "Si", "Si", "Si", "Si", "Si", "Ni", "Ni", "Ni", "Ni", "Si", "Si", "Si", "Si", "Si", "Si", "Si", "Si", "Cd", "Cd", "Cd", "Cd", "Cd", "Cd", "Cd", "Cd", "Cd", "Cd", "Cd", "Cd", "Cd", "Cd", "Cd", "Cd", "Cd", "Cd", "Cd", "Cd", "Cd", "Cd", "Cd", "Cd", "Cd", "Cd", "Cd", "Cd", "Cd", "Cd", "Cd", "Cd", "Cd", "Cd", "Cd", "Cd", "Cd", "Cd", "Cd", "Cd", "Cd", "Cd", "Cd", "Cd"], "positions_angstrom": [[1.898, 2.687, 5.594], [1.898, 8.063, 5.594], [5.7, 2.687, 5.594], [5.7, 8.063, 5.594], [7.601, 1.258, 5.5], [7.601, 6.635, 5.5], [3.799, 1.258, 5.5], [3.799, 6.635, 5.5], [7.601, 4.116, 5.5], [7.601, 9.492, 5.5], [3.799, 4.116, 5.5], [3.799, 9.492, 5.5], [0.001, 10.752, 7.509], [0.001, 5.376, 7.509], [3.803, 10.752, 7.509], [3.803, 5.376, 7.509], [1.901, 4.031, 7.402], [1.901, 9.407, 7.402], [5.703, 4.031, 7.402], [5.703, 9.407, 7.402], [1.901, 1.345, 7.402], [1.901, 6.721, 7.402], [5.703, 1.345, 7.402], [5.703, 6.721, 7.402], [1.901, 2.688, 9.35], [1.901, 8.064, 9.35], [5.702, 2.688, 9.35], [5.702, 8.064, 9.35], [0.0, 1.344, 9.35], [0.0, 6.72, 9.35], [3.802, 1.344, 9.35], [3.802, 6.72, 9.35], [0.0, 4.032, 9.35], [0.0, 9.408, 9.35], [3.802, 4.032, 9.35], [3.802, 9.408, 9.35], [-0.004, -0.015, 11.226], [0.002, 5.388, 11.229], [3.793, -0.008, 11.206], [3.805, 5.386, 11.236], [1.896, 4.032, 11.273], [1.907, 9.396, 11.278], [5.704, 4.028, 11.284], [5.692, 9.398, 11.269], [1.897, 1.341, 11.273], [1.908, 6.735, 11.284], [5.7, 1.339, 11.269], [5.693, 6.73, 11.276], [1.893, 2.683, 13.082], [1.886, 8.082, 13.158], [5.684, 2.666, 13.092], [5.677, 8.066, 13.131], [-0.007, 1.326, 13.197], [-0.003, 6.696, 13.163], [3.798, 1.295, 13.197], [3.771, 6.674, 13.234], [-0.014, 4.051, 13.206], [-0.013, 9.456, 13.183], [3.786, 4.035, 13.184], [3.809, 9.471, 13.194], [9.945, 2.059, 15.652], [7.228, 1.066, 16.054], [11.993, 0.32, 16.727], [10.803, 5.146, 15.81], [8.02, 4.274, 16.145], [12.946, 3.229, 15.705], [11.378, 7.995, 16.822], [8.777, 7.138, 15.727], [13.449, 6.27, 15.318], [9.577, 9.906, 15.328], [6.196, 9.178, 15.573], [11.14, 3.288, 18.286], [8.377, 2.336, 18.755], [13.185, 1.426, 19.337], [11.769, 6.179, 19.259], [8.993, 5.219, 19.19], [6.244, 4.302, 18.972], [12.554, 9.122, 19.352], [9.54, 8.13, 19.24], [6.883, 7.19, 18.136], [10.36, 0.347, 19.287], [7.62, 10.152, 18.688], [9.906, 1.949, 21.984], [7.141, 0.972, 21.984], [11.979, -0.006, 21.984], [10.597, 4.882, 21.984], [7.832, 3.904, 21.984], [12.67, 2.927, 21.984], [11.288, 7.814, 21.984], [8.523, 6.837, 21.984], [13.361, 5.859, 21.984], [9.214, 9.769, 21.984], [6.45, 8.792, 21.984], [11.057, 3.253, 24.77], [8.293, 2.275, 24.77], [13.131, 1.298, 24.77], [11.749, 6.185, 24.77], [8.984, 5.208, 24.77], [6.219, 4.23, 24.77], [12.44, 9.118, 24.77], [9.675, 8.14, 24.77], [6.91, 7.163, 24.77], [10.366, 0.32, 24.77], [7.601, 10.095, 24.77]]}, "structure_relaxed_by_DFT": {"cell_angstrom": [[7.603, 0.0, 0.0], [0.0, 10.752, 0.0], [0.0, 0.0, 30.27]], "elements": ["Ni", "Ni", "Ni", "Ni", "Si", "Si", "Si", "Si", "Si", "Si", "Si", "Si", "Ni", "Ni", "Ni", "Ni", "Si", "Si", "Si", "Si", "Si", "Si", "Si", "Si", "Ni", "Ni", "Ni", "Ni", "Si", "Si", "Si", "Si", "Si", "Si", "Si", "Si", "Ni", "Ni", "Ni", "Ni", "Si", "Si", "Si", "Si", "Si", "Si", "Si", "Si", "Ni", "Ni", "Ni", "Ni", "Si", "Si", "Si", "Si", "Si", "Si", "Si", "Si", "Cd", "Cd", "Cd", "Cd", "Cd", "Cd", "Cd", "Cd", "Cd", "Cd", "Cd", "Cd", "Cd", "Cd", "Cd", "Cd", "Cd", "Cd", "Cd", "Cd", "Cd", "Cd", "Cd", "Cd", "Cd", "Cd", "Cd", "Cd", "Cd", "Cd", "Cd", "Cd", "Cd", "Cd", "Cd", "Cd", "Cd", "Cd", "Cd", "Cd", "Cd", "Cd", "Cd", "Cd"], "positions_angstrom": [[1.898, 2.687, 5.594], [1.898, 8.063, 5.594], [5.7, 2.687, 5.594], [5.7, 8.063, 5.594], [7.601, 1.258, 5.5], [7.601, 6.635, 5.5], [3.799, 1.258, 5.5], [3.799, 6.635, 5.5], [7.601, 4.116, 5.5], [7.601, 9.492, 5.5], [3.799, 4.116, 5.5], [3.799, 9.492, 5.5], [0.001, 10.752, 7.509], [0.001, 5.376, 7.509], [3.803, 10.752, 7.509], [3.803, 5.376, 7.509], [1.901, 4.031, 7.402], [1.901, 9.407, 7.402], [5.703, 4.031, 7.402], [5.703, 9.407, 7.402], [1.901, 1.345, 7.402], [1.901, 6.721, 7.402], [5.703, 1.345, 7.402], [5.703, 6.721, 7.402], [1.901, 2.688, 9.35], [1.901, 8.064, 9.35], [5.702, 2.688, 9.35], [5.702, 8.064, 9.35], [0.0, 1.344, 9.35], [0.0, 6.72, 9.35], [3.802, 1.344, 9.35], [3.802, 6.72, 9.35], [0.0, 4.032, 9.35], [0.0, 9.408, 9.35], [3.802, 4.032, 9.35], [3.802, 9.408, 9.35], [-0.01, -0.019, 11.228], [0.001, 5.392, 11.233], [3.784, -0.009, 11.208], [3.81, 5.391, 11.228], [1.9, 4.036, 11.265], [1.908, 9.392, 11.277], [5.705, 4.031, 11.268], [5.68, 9.394, 11.272], [1.892, 1.341, 11.268], [1.91, 6.74, 11.283], [5.692, 1.337, 11.257], [5.695, 6.739, 11.274], [1.888, 2.689, 13.069], [1.891, 8.082, 13.152], [5.676, 2.671, 13.066], [5.678, 8.065, 13.136], [-0.017, 1.333, 13.171], [-0.004, 6.7, 13.162], [3.799, 1.294, 13.198], [3.771, 6.677, 13.21], [-0.022, 4.041, 13.181], [-0.018, 9.439, 13.158], [3.782, 4.047, 13.18], [3.81, 9.476, 13.211], [9.956, 2.04, 15.643], [7.242, 1.079, 16.003], [12.0, 0.275, 16.618], [10.78, 5.075, 15.862], [7.966, 4.194, 16.076], [12.879, 3.159, 15.71], [11.388, 7.979, 16.79], [8.763, 7.044, 15.744], [13.426, 6.25, 15.346], [9.508, 9.836, 15.362], [6.316, 9.123, 15.629], [11.129, 3.282, 18.355], [8.334, 2.358, 18.752], [13.174, 1.413, 19.282], [11.786, 6.212, 19.232], [9.003, 5.262, 19.141], [6.241, 4.318, 19.051], [12.533, 9.155, 19.306], [9.585, 8.184, 19.252], [6.916, 7.209, 18.198], [10.355, 0.394, 19.218], [7.611, 10.157, 18.665], [9.917, 1.958, 21.929], [7.152, 0.981, 21.929], [11.99, 0.003, 21.929], [10.608, 4.891, 21.929], [7.843, 3.913, 21.929], [12.681, 2.936, 21.929], [11.299, 7.823, 21.929], [8.534, 6.846, 21.929], [13.373, 5.868, 21.929], [9.226, 9.778, 21.929], [6.461, 8.801, 21.929], [11.069, 3.262, 24.715], [8.304, 2.284, 24.715], [13.142, 1.306, 24.715], [11.76, 6.194, 24.715], [8.995, 5.216, 24.715], [6.23, 4.239, 24.715], [12.451, 9.126, 24.715], [9.686, 8.149, 24.715], [6.922, 7.172, 24.715], [10.377, 0.329, 24.715], [7.613, 10.104, 24.715]]}, "work_of_adhesion_is_capped": "The calculated work to part is larger than the metal's own work of cohesion, so the work of adhesion is the latter. The work to part is the interface's, and a margin of under about 0.1 J/m² doesn't settle which would break first.", "run_times": ["search of a film's placings with PET-MAD (104 atoms): 115 s on 16 vCPUs (AMD EPYC).", "r²SCAN+rVV10 relaxation of a slab, 5 runs (44 to 104 atoms): 49 to 648 s each on 16 vCPUs (AMD EPYC, Intel Xeon)."]}